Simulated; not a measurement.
{"formula": "Ba2TbNbO6", "space_group": "I4/m", "property": "permittivity and refractive index", "units": {}, "notes": ["The starting structure is a measured one from the Crystallography Open Database, with 10 atoms in the primitive cell.", "Our PAW files hold the 4f electrons of Tb in the core, as those of a trivalent ion, so its 4f moments and levels are left out unless a method treats that shell by name.", "A method without structure_from relaxed the crystal itself. Its time sums all of its runs on this crystal, with any search of magnetic orders. A method with structure_from starts from that ground state, whose runs its time leaves out, and so does one with relaxed_again_from, which then relaxes the crystal by its own method. Runs on elements and free atoms, which many crystals share, are mostly left out too. Machines differ, so like runs' times can differ severalfold. K-points are counted before symmetry."], "notes_on_several_methods": [{"methods": ["B3LYP", "HSE06", "HSE06+D3", "HSEsol", "PBE0", "r²SCAN0", "r²SCANh"], "note": "The force constants come from a coarser k-mesh than usual, and are corrected by the change that r²SCAN shows between the two."}], "caution": "Some of these results are doubtful; see the notes after them.", "calculated": {"the local density approximation": [{"method": "LDA", "program": "our DFT code", "structure_from": "LDA", "calculation": "the dielectric response", "qualified_as": {"refractive index": "of the electrons alone, at long wavelengths", "birefringence": "of the electrons alone, at long wavelengths; in size"}, "values": {"static permittivity": 42.0, "electronic permittivity": 4.92, "refractive index": 2.22, "birefringence": 0.0248}, "details": {"static permittivity": "a mean over directions, with 44.6 along a and 36.9 along c of the calculated I4/m cell", "electronic permittivity": "a mean over directions, with 4.88 along a and 4.99 along c of the calculated I4/m cell", "refractive index": "a mean over directions, with 2.21 along a and 2.23 along c of the calculated I4/m cell"}, "vCPU_hours": 0.12, "longest_run": "Our DFT code, LDA DFPT Γ-point phonons, permittivity and Born charges with their ground state (10 atoms, 4×4×4 k-mesh, 4×4×4 k-mesh for the field's response in a reduced basis, 288-point k-mesh for the sum of the electric susceptibility): 1.8 min on 4 vCPUs (AMD EPYC)"}], "GGAs": [{"method": "BLYP", "program": "our DFT code", "structure_from": "BLYP", "calculation": "the dielectric response", "qualified_as": {"refractive index": "of the electrons alone, at long wavelengths", "birefringence": "of the electrons alone, at long wavelengths; in size"}, "caution": "Some of these results are doubtful; see the notes after them.", "values": {"static permittivity": 59.7, "electronic permittivity": 4.7, "refractive index": 2.17, "birefringence": 0.0163}, "details": {"static permittivity": "a mean over directions, with 63.7 along a and 51.7 along c of the calculated I4/m cell", "electronic permittivity": "a mean over directions, with 4.68 along a and 4.75 along c of the calculated I4/m cell", "refractive index": "a mean over directions, with 2.16 along a and 2.18 along c of the calculated I4/m cell"}, "vCPU_hours": 0.21, "longest_run": "Our DFT code, BLYP DFPT Γ-point phonons, permittivity and Born charges with their ground state (10 atoms, 4×4×4 k-mesh, 4×4×4 k-mesh for the field's response in a reduced basis, 288-point k-mesh for the sum of the electric susceptibility): 47 s on 16 vCPUs (Intel Xeon)"}, {"method": "PBE", "program": "our DFT code", "structure_from": "PBE", "calculation": "the dielectric response", "qualified_as": {"refractive index": "of the electrons alone, at long wavelengths", "birefringence": "of the electrons alone, at long wavelengths; in size"}, "caution": "Some of these results are doubtful; see the notes after them.", "values": {"static permittivity": 55.5, "electronic permittivity": 4.83, "refractive index": 2.2, "birefringence": 0.0192}, "details": {"static permittivity": "a mean over directions, with 58.9 along a and 48.6 along c of the calculated I4/m cell", "electronic permittivity": "a mean over directions, with 4.8 along a and 4.89 along c of the calculated I4/m cell", "refractive index": "a mean over directions, with 2.19 along a and 2.21 along c of the calculated I4/m cell"}, "vCPU_hours": 0.14, "longest_run": "Our DFT code, PBE DFPT Γ-point phonons, permittivity and Born charges with their ground state (10 atoms, 4×4×4 k-mesh, 4×4×4 k-mesh for the field's response in a reduced basis, 288-point k-mesh for the sum of the electric susceptibility): 2.1 min on 4 vCPUs (AMD EPYC)"}, {"method": "PBEsol", "program": "our DFT code", "structure_from": "PBEsol", "calculation": "the dielectric response", "qualified_as": {"refractive index": "of the electrons alone, at long wavelengths", "birefringence": "of the electrons alone, at long wavelengths; in size"}, "values": {"static permittivity": 47.1, "electronic permittivity": 4.92, "refractive index": 2.22, "birefringence": 0.023}, "details": {"static permittivity": "a mean over directions, with 50.1 along a and 41.3 along c of the calculated I4/m cell", "electronic permittivity": "a mean over directions, with 4.89 along a and 4.99 along c of the calculated I4/m cell", "refractive index": "a mean over directions, with 2.21 along a and 2.23 along c of the calculated I4/m cell"}, "vCPU_hours": 0.13, "longest_run": "Our DFT code, PBEsol DFPT Γ-point phonons, permittivity and Born charges with their ground state (10 atoms, 4×4×4 k-mesh, 4×4×4 k-mesh for the field's response in a reduced basis, 288-point k-mesh for the sum of the electric susceptibility): 1.9 min on 4 vCPUs (AMD EPYC)"}, {"method": "revPBE", "program": "our DFT code", "structure_from": "revPBE", "calculation": "the dielectric response", "qualified_as": {"refractive index": "of the electrons alone, at long wavelengths", "birefringence": "of the electrons alone, at long wavelengths; in size"}, "caution": "Some of these results are doubtful; see the notes after them.", "values": {"static permittivity": 67.2, "electronic permittivity": 4.8, "refractive index": 2.19, "birefringence": 0.0173}, "details": {"static permittivity": "a mean over directions, with 71.9 along a and 57.9 along c of the calculated I4/m cell", "electronic permittivity": "a mean over directions, with 4.78 along a and 4.85 along c of the calculated I4/m cell", "refractive index": "a mean over directions, with 2.19 along a and 2.2 along c of the calculated I4/m cell"}, "vCPU_hours": 0.25, "longest_run": "Our DFT code, revPBE DFPT Γ-point phonons, permittivity and Born charges with their ground state (10 atoms, 4×4×4 k-mesh, 4×4×4 k-mesh for the field's response in a reduced basis, 288-point k-mesh for the sum of the electric susceptibility): 56 s on 16 vCPUs (Intel Xeon)"}, {"method": "RPBE", "program": "our DFT code", "structure_from": "RPBE", "calculation": "the dielectric response", "qualified_as": {"refractive index": "of the electrons alone, at long wavelengths", "birefringence": "of the electrons alone, at long wavelengths; in size"}, "caution": "Some of these results are doubtful; see the notes after them.", "values": {"static permittivity": 73.0, "electronic permittivity": 4.79, "refractive index": 2.19, "birefringence": 0.0165}, "details": {"static permittivity": "a mean over directions, with 78.2 along a and 62.5 along c of the calculated I4/m cell", "electronic permittivity": "a mean over directions, with 4.77 along a and 4.84 along c of the calculated I4/m cell", "refractive index": "a mean over directions, with 2.18 along a and 2.2 along c of the calculated I4/m cell"}, "vCPU_hours": 0.18, "longest_run": "Our DFT code, RPBE DFPT Γ-point phonons, permittivity and Born charges with their ground state (10 atoms, 4×4×4 k-mesh, 4×4×4 k-mesh for the field's response in a reduced basis, 288-point k-mesh for the sum of the electric susceptibility): 41 s on 16 vCPUs (AMD EPYC)"}], "GGAs with dispersion forces": [{"method": "PBE+D3", "program": "our DFT code", "structure_from": "PBE+D3", "calculation": "the dielectric response", "qualified_as": {"refractive index": "of the electrons alone, at long wavelengths", "birefringence": "of the electrons alone, at long wavelengths; in size"}, "caution": "Some of these results are doubtful; see the notes after them.", "values": {"static permittivity": 46.5, "electronic permittivity": 4.84, "refractive index": 2.2, "birefringence": 0.0216}, "details": {"static permittivity": "a mean over directions, with 49 along a and 41.5 along c of the calculated I4/m cell", "electronic permittivity": "a mean over directions, with 4.81 along a and 4.9 along c of the calculated I4/m cell", "refractive index": "a mean over directions, with 2.19 along a and 2.21 along c of the calculated I4/m cell"}, "vCPU_hours": 0.14, "longest_run": "Our DFT code, PBE+D3 DFPT Γ-point phonons, permittivity and Born charges with their ground state (10 atoms, 4×4×4 k-mesh, 4×4×4 k-mesh for the field's response in a reduced basis, 288-point k-mesh for the sum of the electric susceptibility): 2.0 min on 4 vCPUs (AMD EPYC)"}, {"method": "revPBE+D3", "program": "our DFT code", "structure_from": "revPBE+D3", "calculation": "the dielectric response", "qualified_as": {"refractive index": "of the electrons alone, at long wavelengths", "birefringence": "of the electrons alone, at long wavelengths; in size"}, "values": {"static permittivity": 46.7, "electronic permittivity": 4.82, "refractive index": 2.19, "birefringence": 0.0216}, "details": {"static permittivity": "a mean over directions, with 49 along a and 41.9 along c of the calculated I4/m cell", "electronic permittivity": "a mean over directions, with 4.78 along a and 4.88 along c of the calculated I4/m cell", "refractive index": "a mean over directions, with 2.19 along a and 2.21 along c of the calculated I4/m cell"}, "vCPU_hours": 0.13, "longest_run": "Our DFT code, revPBE+D3 DFPT Γ-point phonons, permittivity and Born charges with their ground state (10 atoms, 4×4×4 k-mesh, 4×4×4 k-mesh for the field's response in a reduced basis, 288-point k-mesh for the sum of the electric susceptibility): 2.0 min on 4 vCPUs (AMD EPYC)"}], "meta-GGAs": [{"method": "r²SCAN", "program": "our DFT code", "structure_from": "r²SCAN", "calculation": "the dielectric response", "qualified_as": {"refractive index": "of the electrons alone, at long wavelengths", "birefringence": "of the electrons alone, at long wavelengths; in size"}, "values": {"static permittivity": 43.6, "electronic permittivity": 4.47, "refractive index": 2.11, "birefringence": 0.0136}, "details": {"static permittivity": "a mean over directions, with 45.2 along a and 40.2 along c of the calculated I4/m cell", "electronic permittivity": "a mean over directions, with 4.45 along a and 4.51 along c of the calculated I4/m cell", "refractive index": "a mean over directions, with 2.11 along a and 2.12 along c of the calculated I4/m cell"}, "vCPU_hours": 0.34, "longest_run": "Our DFT code, r²SCAN DFPT Γ-point phonons, permittivity and Born charges with their ground state (10 atoms, 4×4×4 k-mesh, 4×4×4 k-mesh for the field's response in a reduced basis): 77 s on 16 vCPUs (AMD EPYC)"}, {"method": "r²SCAN", "program": "VASP 6.6.1", "structure_from": "r²SCAN", "calculation": "the dielectric response", "qualified_as": {"refractive index": "of the electrons alone, at long wavelengths", "birefringence": "of the electrons alone, at long wavelengths; in size"}, "notes": ["VASP calculated the response to a field from finite fields, and the vibrations at Γ from displacements in r²SCAN, for the crystal as our DFT code relaxed it."], "values": {"static permittivity": 44.3, "electronic permittivity": 4.45, "refractive index": 2.11, "birefringence": 0.00947}, "details": {"static permittivity": "a mean over directions, with 46.1 along a and 40.8 along c of the calculated I4/m cell", "electronic permittivity": "a mean over directions, with 4.44 along a and 4.48 along c of the calculated I4/m cell", "refractive index": "a mean over directions, with 2.11 along a and 2.12 along c of the calculated I4/m cell"}}, {"method": "r²SCAN", "program": "our DFT code", "structure_from": "r²SCAN+rVV10", "calculation": "the dielectric response", "qualified_as": {"refractive index": "of the electrons alone, at long wavelengths", "birefringence": "of the electrons alone, at long wavelengths; in size"}, "values": {"electronic permittivity": 4.47, "refractive index": 2.12, "birefringence": 0.015}, "details": {"electronic permittivity": "a mean over directions, with 4.45 along a and 4.52 along c of the calculated I4/m cell", "refractive index": "a mean over directions, with 2.11 along a and 2.13 along c of the calculated I4/m cell"}, "vCPU_hours": 0.87, "longest_run": "Our DFT code, r²SCAN+rVV10 finite-difference Γ-point phonons with their ground state (10 atoms, 4×4×4 k-mesh): 2.2 min on 16 vCPUs (AMD EPYC)", "time_is_shared_with": ["r²SCAN+rVV10"]}, {"method": "r²SCAN", "program": "our DFT code", "structure_from": "r²SCAN+D4", "calculation": "the dielectric response", "qualified_as": {"refractive index": "of the electrons alone, at long wavelengths", "birefringence": "of the electrons alone, at long wavelengths; in size"}, "values": {"electronic permittivity": 4.47, "refractive index": 2.11, "birefringence": 0.0145}, "details": {"electronic permittivity": "a mean over directions, with 4.45 along a and 4.51 along c of the calculated I4/m cell", "refractive index": "a mean over directions, with 2.11 along a and 2.12 along c of the calculated I4/m cell"}, "vCPU_hours": 0.45, "longest_run": "Our DFT code, r²SCAN+D4 finite-difference Γ-point phonons with their ground state (10 atoms, 4×4×4 k-mesh): 65 s on 16 vCPUs (Intel Xeon)", "time_is_shared_with": ["r²SCAN+D4"]}, {"method": "r²SCAN+D3", "program": "our DFT code", "structure_from": "r²SCAN+D3", "calculation": "the dielectric response", "qualified_as": {"refractive index": "of the electrons alone, at long wavelengths", "birefringence": "of the electrons alone, at long wavelengths; in size"}, "values": {"static permittivity": 40.4, "electronic permittivity": 4.47, "refractive index": 2.11, "birefringence": 0.015}, "details": {"static permittivity": "a mean over directions, with 41.9 along a and 37.4 along c of the calculated I4/m cell", "electronic permittivity": "a mean over directions, with 4.45 along a and 4.52 along c of the calculated I4/m cell", "refractive index": "a mean over directions, with 2.11 along a and 2.12 along c of the calculated I4/m cell"}, "vCPU_hours": 0.6, "longest_run": "Our DFT code, r²SCAN+D3 DFPT Γ-point phonons, permittivity and Born charges with their ground state (10 atoms, 4×4×4 k-mesh, 4×4×4 k-mesh for the field's response in a reduced basis, 288-point k-mesh for the sum of the electric susceptibility): 2.2 min on 16 vCPUs (Intel Xeon)"}, {"method": "r²SCAN+D4", "program": "our DFT code", "structure_from": "r²SCAN+D4", "calculation": "the dielectric response", "values": {"static permittivity": 41.9}, "details": {"static permittivity": "a mean over directions, with 43.5 along a and 38.6 along c of the calculated I4/m cell"}, "vCPU_hours": 0.45, "longest_run": "Our DFT code, r²SCAN+D4 finite-difference Γ-point phonons with their ground state (10 atoms, 4×4×4 k-mesh): 65 s on 16 vCPUs (Intel Xeon)", "time_is_shared_with": ["r²SCAN"]}, {"method": "r²SCAN+rVV10", "program": "our DFT code", "structure_from": "r²SCAN+rVV10", "calculation": "the dielectric response", "values": {"static permittivity": 39.3}, "details": {"static permittivity": "a mean over directions, with 40.7 along a and 36.5 along c of the calculated I4/m cell"}, "vCPU_hours": 0.87, "longest_run": "Our DFT code, r²SCAN+rVV10 finite-difference Γ-point phonons with their ground state (10 atoms, 4×4×4 k-mesh): 2.2 min on 16 vCPUs (AMD EPYC)", "time_is_shared_with": ["r²SCAN"]}], "hybrid functionals": [{"method": "B3LYP", "program": "our DFT code", "structure_from": "B3LYP", "calculation": "the dielectric response", "qualified_as": {"refractive index": "of the electrons alone, at long wavelengths", "birefringence": "of the electrons alone, at long wavelengths; in size"}, "caution": "Some of these results are doubtful; see the notes after them.", "values": {"static permittivity": 49.0, "electronic permittivity": 4.19, "refractive index": 2.05, "birefringence": 0.0116}, "details": {"static permittivity": "a mean over directions, with 51.4 along a and 44.3 along c of the calculated I4/m cell", "electronic permittivity": "a mean over directions, with 4.18 along a and 4.22 along c of the calculated I4/m cell", "refractive index": "a mean over directions, with 2.04 along a and 2.06 along c of the calculated I4/m cell"}, "vCPU_hours": 2.3, "longest_run": "Our DFT code, B3LYP DFPT Γ-point phonons with their ground state (10 atoms, 3×3×3 k-mesh): 3.0 min on 16 vCPUs (AMD EPYC)"}, {"method": "HSE06", "program": "our DFT code", "structure_from": "HSE06", "calculation": "the dielectric response", "qualified_as": {"refractive index": "of the electrons alone, at long wavelengths", "birefringence": "of the electrons alone, at long wavelengths; in size"}, "caution": "Some of these results are doubtful; see the notes after them.", "values": {"static permittivity": 46.2, "electronic permittivity": 4.22, "refractive index": 2.06, "birefringence": 0.0134}, "details": {"static permittivity": "a mean over directions, with 48.5 along a and 41.8 along c of the calculated I4/m cell", "electronic permittivity": "a mean over directions, with 4.21 along a and 4.26 along c of the calculated I4/m cell", "refractive index": "a mean over directions, with 2.05 along a and 2.06 along c of the calculated I4/m cell"}, "vCPU_hours": 4.6, "longest_run": "Our DFT code, HSE06 DFPT permittivity and Born charges with their ground state (10 atoms, 4×4×4 k-mesh, 4×4×4 k-mesh for the field's response in a reduced basis, 2×2×2 k-mesh for the exact exchange in that response): 9.9 min on 16 vCPUs (Intel Xeon)"}, {"method": "HSE06+D3", "program": "our DFT code", "structure_from": "HSE06+D3", "calculation": "the dielectric response", "qualified_as": {"refractive index": "of the electrons alone, at long wavelengths", "birefringence": "of the electrons alone, at long wavelengths; in size"}, "values": {"static permittivity": 37.4, "electronic permittivity": 4.25, "refractive index": 2.06, "birefringence": 0.016}, "details": {"static permittivity": "a mean over directions, with 39 along a and 34.2 along c of the calculated I4/m cell", "electronic permittivity": "a mean over directions, with 4.22 along a and 4.29 along c of the calculated I4/m cell", "refractive index": "a mean over directions, with 2.06 along a and 2.07 along c of the calculated I4/m cell"}, "vCPU_hours": 3.8, "longest_run": "Our DFT code, HSE06 DFPT permittivity and Born charges with their ground state (10 atoms, 4×4×4 k-mesh, 4×4×4 k-mesh for the field's response in a reduced basis, 2×2×2 k-mesh for the exact exchange in that response): 7.0 min on 16 vCPUs (AMD EPYC)"}, {"method": "HSEsol", "program": "our DFT code", "structure_from": "HSEsol", "calculation": "the dielectric response", "qualified_as": {"refractive index": "of the electrons alone, at long wavelengths", "birefringence": "of the electrons alone, at long wavelengths; in size"}, "caution": "Some of these results are doubtful; see the notes after them.", "values": {"static permittivity": 41.2, "electronic permittivity": 4.28, "refractive index": 2.07, "birefringence": 0.015}, "details": {"static permittivity": "a mean over directions, with 43.3 along a and 37.2 along c of the calculated I4/m cell", "electronic permittivity": "a mean over directions, with 4.26 along a and 4.32 along c of the calculated I4/m cell", "refractive index": "a mean over directions, with 2.06 along a and 2.08 along c of the calculated I4/m cell"}, "vCPU_hours": 3.9, "longest_run": "Our DFT code, HSEsol DFPT permittivity and Born charges with their ground state (10 atoms, 4×4×4 k-mesh, 4×4×4 k-mesh for the field's response in a reduced basis, 2×2×2 k-mesh for the exact exchange in that response): 7.8 min on 16 vCPUs (AMD EPYC)"}, {"method": "PBE0", "program": "our DFT code", "structure_from": "PBE0", "calculation": "the dielectric response", "qualified_as": {"refractive index": "of the electrons alone, at long wavelengths", "birefringence": "of the electrons alone, at long wavelengths; in size"}, "caution": "Some of these results are doubtful; see the notes after them.", "values": {"static permittivity": 45.2, "electronic permittivity": 4.2, "refractive index": 2.05, "birefringence": 0.0128}, "details": {"static permittivity": "a mean over directions, with 47.4 along a and 41 along c of the calculated I4/m cell", "electronic permittivity": "a mean over directions, with 4.19 along a and 4.24 along c of the calculated I4/m cell", "refractive index": "a mean over directions, with 2.05 along a and 2.06 along c of the calculated I4/m cell"}, "vCPU_hours": 2.4, "longest_run": "Our DFT code, PBE0 DFPT permittivity and Born charges with their ground state (10 atoms, 4×4×4 k-mesh): 3.7 min on 16 vCPUs (Intel Xeon)"}, {"method": "r²SCAN0", "program": "our DFT code", "structure_from": "r²SCAN0", "calculation": "the dielectric response", "qualified_as": {"refractive index": "of the electrons alone, at long wavelengths", "birefringence": "of the electrons alone, at long wavelengths; in size"}, "values": {"static permittivity": 38.1, "electronic permittivity": 4.03, "refractive index": 2.01, "birefringence": 0.0105}, "details": {"static permittivity": "a mean over directions, with 39.4 along a and 35.5 along c of the calculated I4/m cell", "electronic permittivity": "a mean over directions, with 4.02 along a and 4.06 along c of the calculated I4/m cell", "refractive index": "a mean over directions, with 2 along a and 2.01 along c of the calculated I4/m cell"}, "vCPU_hours": 2.8, "longest_run": "Our DFT code, r²SCAN0 DFPT permittivity and Born charges with their ground state (10 atoms, 4×4×4 k-mesh): 3.6 min on 16 vCPUs (Intel Xeon)"}, {"method": "r²SCANh", "program": "our DFT code", "structure_from": "r²SCANh", "calculation": "the dielectric response", "qualified_as": {"refractive index": "of the electrons alone, at long wavelengths", "birefringence": "of the electrons alone, at long wavelengths; in size"}, "values": {"static permittivity": 41.1, "electronic permittivity": 4.27, "refractive index": 2.07, "birefringence": 0.0124}, "details": {"static permittivity": "a mean over directions, with 42.6 along a and 38 along c of the calculated I4/m cell", "electronic permittivity": "a mean over directions, with 4.25 along a and 4.3 along c of the calculated I4/m cell", "refractive index": "a mean over directions, with 2.06 along a and 2.07 along c of the calculated I4/m cell"}, "vCPU_hours": 3.5, "longest_run": "Our DFT code, r²SCANh DFPT permittivity and Born charges with their ground state (10 atoms, 4×4×4 k-mesh): 4.7 min on 16 vCPUs (Intel Xeon)"}]}, "notes_on_the_results": {"notes_on_several_methods": [{"methods": ["BLYP", "PBE", "revPBE", "RPBE", "B3LYP"], "note": "No mean frequency of the polar vibrations is given, since the lowest vibration came out imaginary."}, {"methods": ["BLYP", "PBE", "revPBE", "RPBE", "B3LYP"], "note": "The lowest frequency is too near zero to tell whether the crystal would distort, since for such a vibration a real one under 31 cm⁻¹ can't be told from an imaginary one."}, {"methods": ["PBE+D3", "HSE06", "HSEsol", "PBE0"], "note": "The lowest frequency is too near zero to tell whether the crystal would distort, since for such a vibration a real one under 20 cm⁻¹ can't be told from an imaginary one."}]}}